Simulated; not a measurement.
{"step": "AlClI3* → AlI3* + Cl*", "face": "CoAl(110)", "about": "Part of a network of reactions for the thermal atomic layer deposition of CoAl on itself. The slab was cut from the crystal at rev-vdW-DF2's lattice (a = 2.839 Å), and is 6.2 Å thick, with its lowest 50% of atoms held and Al and Co outermost. It's the face that NiAl and RhAl have lowest in rev-vdW-DF2, and its surface energy is 5% above that of CoAl's own lowest, (210), at the middle of the film's range of chemical potentials. In rev-vdW-DF2's tests of this slab with Cl, CO and an adatom, a finer k-mesh than the energies' moved an energy of adsorption by up to 0.02 eV (0.8%), a wider cell (where the site was the same) by 0.006 eV (0.3%), and more held layers by 0.04 eV (1.9%), where the percentages are of those energies' mean size. The clean slab has no moment in rev-vdW-DF2, but r²SCAN+rVV10 has a magnetic state that is 41 meV an atom lower, which isn't used.", "method": "Plane-wave PAW DFT in our DFT code. rev-vdW-DF2 made the structures and vibrations, from starts that learned potentials proposed, and r²SCAN+rVV10, optB88-vdW and RPBE are single points on those structures. optB88-vdW is close kin to rev-vdW-DF2, so their agreement shows little, and RPBE has no dispersion, so it binds large fragments too weakly. A star marks what is adsorbed. Each fragment is alone in its cell on a clean face, where a film that grows is crowded and rough. Energies are electronic, with no zero-point energy unless they say so. The slab is Al32Co32, with its lowest 32 atoms held, in a cell of 0.91 nm² by 25 Å, with a dipole correction. Its k-mesh is 2×2 shifted for structures and 3×3 shifted for energies, which are extrapolated from a Gaussian smearing of 0.2 eV. Each energy had a search for lower electronic states. rev-vdW-DF2's also tested for a magnet, and the other methods have spin only where it found one. Wavenumbers are with the slab held still, so by the reduced mass the stretch of a bond to one of its atoms is too low, by up to about half where that atom is much the lighter. Reactants and products are each at their lowest found, and apart, from runs that aren't among those timed here. For a metal complex that any cycle doses, a whole silane, H2, O2, O3 and N2O, that is only among the forms in which it lands from the gas. Atoms count as bonded within 1.22 times the sum of their covalent radii plus 0.1 Å, and hollows of different stacking aren't told apart.", "search": "The learned potential PET-MAD began 36 scans and 80 guesses with the bonds half made, and refined the lowest. Another learned potential climbed from 32 copies of the lowest tops. DFT tried 3 of the lowest paths, and a lower one may exist. Moves between sites and conformers are taken to be faster than the step. One calculator jumped between all these structures, which is the likely cause of any warning on its trajectory's energy.", "known_errors": ["Against 15 barriers of small molecules on Ru, Rh, Ir and NiAl, derived from measurements (three are those of functionals that match molecular beams, one of them RPBE), the mean absolute error was 0.41 eV (46% of the mean size) in rev-vdW-DF2, 0.50 (55%) in r²SCAN+rVV10, 0.35 (39%) in optB88-vdW and 0.16 (18%) in RPBE. On average rev-vdW-DF2 put the 7 from the gas 0.56 eV (77%) too low, the 5 splittings on the surface 0.29 eV (31%) too low and the 3 recombinations 0.28 eV (22%) too high. In rev-vdW-DF2, 29 differences between them of over 0.2 eV (0.87 on average) were 58% off, and 86% had the right sign. So rev-vdW-DF2 missed our pass mark (0.2 eV and 25%, with differences under 50% off and 85% right in sign). RPBE met it. Trends between faces are barely tested. No measured case had a halogen, a precursor or a large ligand, or was on Mo or a silicide.", "In all 26 whole reactions that were checked against tabulated enthalpies (of metal halides, carbonyls and RuO₄), all four methods put the way from the gaseous precursor to the film too far uphill, by a mean 1.6 to 1.9 eV a molecule (47% to 57% of the mean size). Their spread doesn't show this error, and how it's shared among the steps is unknown.", "A random 162 steps were searched again on PET-MAD alone, about three times as hard and from another seed. In rev-vdW-DF2 its top was over 0.1 eV lower (about 14% of a typical barrier) in 24, and that much higher in 11. Only 10 of the lower ones were converged saddles that lead to the products, and those were at most 0.5 eV lower.", "As a test of the program alone, VASP made r²SCAN+rVV10 single points on the same structures for 1099 steps of smaller fragments without spin. Its barriers differed from our DFT code's by a mean 0.004 eV (0.6% of their mean size), and by at most 0.03."], "outcome": "The top is a saddle that was converged on DFT's forces, with a negative curvature along its mode. DFT relaxations from its two sides gave the structures before and after it. Those could stop at 0.05 eV/Å, so either may be a shelf and no true minimum. The saddle's mode hardly changes the reacting Al–Cl distance, so it's mainly another motion, such as a turn, a slide or an approach to the slab.", "top_above_the_reactants_eV": {"r²SCAN+rVV10": 0.64, "optB88-vdW": 0.58, "RPBE": 0.51}, "reaction_energy_eV": {"rev-vdW-DF2": -1.04, "r²SCAN+rVV10": -1.15, "optB88-vdW": -0.9, "RPBE": -0.89, "range": "0.26 eV, 26% of their mean size (0.25 eV without RPBE)", "signs": "agree"}, "rates": {"about": "By transition-state theory, at kT/h over the highest in free energy of the top and the two sides, with no tunnelling, diffusion or count of equivalent paths. Where two fragments meet, a constant is per site, and is to be multiplied by both coverages. The adsorbate's atoms vibrate harmonically on a rigid slab, with imaginary modes and those under 50 cm⁻¹ raised to that, which understates the entropy of what is loosely bound.", "°C": [200, 300, 400], "forward": {"rev-vdW-DF2_zero_point_change_to_the_top_eV": -0.01, "rev-vdW-DF2_prefactor_over_the_top_at_300_°C_per_s": "1.6e+12", "log10_rate_constant_per_s": {"rev-vdW-DF2": [5.8, 6.9, 7.7], "r²SCAN+rVV10": [5.4, 6.6, 7.4], "optB88-vdW": [6.1, 7.2, 7.9], "RPBE": [6.8, 7.8, 8.4], "range": [1.4, 1.2, 1.0], "range_without_RPBE": [0.7, 0.6, 0.5]}}, "backward": {"rev-vdW-DF2_zero_point_change_to_the_top_eV": 0.0, "rev-vdW-DF2_prefactor_over_the_top_at_300_°C_per_s": "4.6e+12", "log10_rate_constant_per_s": {"rev-vdW-DF2": [-4.9, -1.8, 0.3], "r²SCAN+rVV10": [-6.4, -3.1, -0.7], "optB88-vdW": [-3.1, -0.3, 1.6], "RPBE": [-2.2, 0.4, 2.2], "range": [4.2, 3.5, 2.9], "range_without_RPBE": [3.3, 2.8, 2.3]}}}, "in_rev-vdW-DF2": {"apart": {"AlClI3*": "I to 1 Co (×2); I to 2 Al and 2 Co", "AlI3*": "Al to 2 Al and 2 Co; I to 2 Al and 2 Co (×2)", "Cl*": "Cl to 1 Al and 2 Co"}, "along_the_path": {"before": {"eV_against_the_top_on_the_structures_mesh": -0.01, "parting_Al1–Cl2_Å": 2.21, "bonded": "Cl to 1 Co; I to 2 Al and 2 Co; I to 1 Co"}, "top": {"eV_against_the_top_on_the_structures_mesh": 0.0, "parting_Al1–Cl2_Å": 2.23, "bonded": "Cl to 1 Co; I to 1 Al and 2 Co; I to 1 Co"}, "after": {"eV_against_the_top_on_the_structures_mesh": -1.63, "parting_Al1–Cl2_Å": 3.52, "bonded": "Al to 2 Al and 2 Co; Cl to 1 Al and 2 Co; I to 2 Al and 2 Co (×2)"}}, "at_the_top": {"bonds_to_the_slab_Å": {"Cl2–Co(s)": [2.43], "I3–Co(s)": [2.65, 2.75], "I3–Al(s)": [3.02], "I5–Co(s)": [2.61]}, "own_bonds_Å": {"Al1–Cl2": 2.23, "Al1–I3": 2.7, "Al1–I4": 2.51, "Al1–I5": 2.63}, "bader_charge_e": -0.44, "bader_charges_e": {"Al1": 2.04, "Cl2": -0.77, "I3": -0.52, "I4": -0.67, "I5": -0.53}, "work_function_eV": {"clean": 5.0, "with_it": 4.9}, "d_band_centre_of_the_bonded_atoms_when_clean_eV": -0.72, "largest_move_of_a_slab_atom_Å": 0.19, "wavenumbers_cm-1": "22i 25 27 36 46 51 70 83 102 104 134 173 259 322 384", "structure_Å": "Al1 0.00 0.00 2.95; Cl2 1.89 -0.97 2.29; I3 -0.11 2.59 2.21; I4 0.18 0.19 5.45; I5 -2.30 -1.22 2.53; Co(s) 2.40 -1.10 -0.09; Al(s) -1.77 3.61 -0.11; Co(s) -0.79 1.27 -0.10; Co(s) 0.76 3.52 -0.12; Co(s) -2.51 -1.06 -0.07"}}, "run_times": ["a search for a fragment's poses with the learned potential PET-MAD (69 atoms): 566 s on 16 vCPUs (AMD EPYC).", "a search for a step's saddles with the learned potential PET-MAD (69 atoms): 2,895 s on 16 vCPUs (Intel Xeon).", "rev-vdW-DF2 search for a saddle and its ends in our DFT code, with the learned potential PET-MAD choosing the steps, 2 runs (69 atoms): 654 to 5,081 s each on 16 vCPUs (Intel Xeon).", "rev-vdW-DF2 relaxation of a slab in our DFT code (64 atoms): 17 s on 16 vCPUs (AMD EPYC).", "rev-vdW-DF2 single point on a slab in our DFT code, with a search for lower electronic states, 3 runs (64 to 69 atoms): 11 to 755 s each on 16 vCPUs (AMD EPYC).", "r²SCAN+rVV10 single point on a slab in our DFT code, with a search for lower electronic states, 2 runs (64 to 69 atoms): 66 to 91 s each on 16 vCPUs (AMD EPYC).", "optB88-vdW single point on a slab in our DFT code, with a search for lower electronic states, 2 runs (64 to 69 atoms): 23 to 38 s each on 16 vCPUs (AMD EPYC).", "RPBE single point on a slab in our DFT code, with a search for lower electronic states, 2 runs (64 to 69 atoms): 18 to 24 s each on 16 vCPUs (AMD EPYC).", "searches for saddles and their ends with a learned potential, and not DFT (69 atoms): 35 s on one shared H100.", "rev-vdW-DF2 force constants of an adsorbate by finite differences in our DFT code (69 atoms): 594 s on 16 vCPUs (Intel Xeon)."]}